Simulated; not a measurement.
{"formula": "CePS4", "space_group": "I4_1/acd", "property": "band gap and magnetic moments under pressure", "method": {"name": "r²SCAN, from cells of slightly less and more volume with the shape and atoms relaxed, at 0 K", "program": "dft", "known_error": "In our tests of r²SCAN on nine mostly stiff crystals without moments, the gap's dE/d ln V was on average 1.0 eV from the measured one and its dE/dP 7 meV per GPa, though a soft crystal's error per GPa can be many times that, and those tests say nothing of a magnet's slopes."}, "notes": ["The remaining notes are on the crystal's structure and ground state.", "r²SCAN leaves the 4f electron of trivalent Ce at the Fermi level, which can make an insulator a metal. A partly filled 4f shell has several states in r²SCAN, and a calculation can end in one that is up to 0.1 eV per atom above the lowest.", "r²SCAN can choose the wrong magnetic order, or give one to a crystal that really has none."], "caution": "Some of these results are doubtful; see the notes after them.", "values": {"gap_slope_with_pressure_meV_per_GPa": null, "gap_slope_with_log_volume_eV": null, "least_direct_gap_slope_with_log_volume_eV": null, "log_moment_slope_with_log_volume": null, "hydrostatic_bulk_modulus_GPa": null}, "structure": {"origin_choice": 2, "cell": {"a": 11.044, "c": 19.434}, "sites": [["Ce", "8a", 0, 0.25, 0.375], ["Ce", "8b", 0, 0.25, 0.125], ["P", "16e", 0.036, 0, 0.25], ["S", "32g", 0.068, 0.0022, 0.8367], ["S", "32g", 0.0945, 0.1143, 0.0021]], "relaxed_in": "r²SCAN", "starting_structure": "a calculated one from the Materials Project"}, "ground_state": {"method": "r²SCAN", "program": "dft", "energy_above_hull_meV_per_atom": 0, "band_gap_eV": 0.95, "magnetic_order": "antiferromagnetic"}, "notes_on_the_results": {"notes": ["Those differ slightly, which adds to the error of any difference between the runs, and can by itself fail a check.", "The moments end in another state, even with no strain, so the numbers that follow may be far off, and don't count as results. With 2% less and more volume (steps of 0.02 in ln V), and the shape and atoms relaxed, in the same magnetic order, the pressure changes by +0.78 and −0.70 GPa, which is a bulk modulus of 37.0 GPa. Each 1% of volume changes a by 0.40% and c by 0.20%. The r²SCAN gap changes by +25 meV when squeezed and by +42 meV when stretched. Those make no single slope. The squeezed side alone gives a dE/d ln V of −1.25 eV and the stretched side 2.09, and neither counts as a result. The least direct gap changes by +26 meV when squeezed and by +43 meV when stretched. Those make no single slope. The squeezed side alone gives a dE/d ln V of −1.30 eV and the stretched side 2.13, and neither counts as a result. The integral of the spin density's size, which is 0.19 μB per atom, changes by −0.16% when squeezed and by +0.18% when stretched, but some spins turn over, so no slope is given.", "Its elastic constants didn't settle whether the structure is mechanically stable, and these results are for it with its symmetry kept.", "The remaining notes are on the crystal's structure and ground state.", "Learned potentials relaxed some other structures of this formula and put them higher, and DFT didn't calculate them, so one may still be lower.", "Beside the open 4f shell of trivalent Ce, the gap in r²SCAN usually opens at the 4f levels, and one of this size was typically a third of HSE06's in our tests."]}, "run_times": {"this_property": ["r²SCAN relaxation in a fixed cell, with its SCF unconverged, 9 runs (96 atoms, 16 k-points, spin-polarised): 18 to 36 min each on 16 vCPUs (AMD EPYC), summing to 3.7 h.", "r²SCAN relaxation in a fixed cell, 9 runs (96 atoms, 16 k-points, spin-polarised): from 61 min (3 steps) to 2.5 h (6 steps) on 32 vCPUs (AMD EPYC), summing to 18 h.", "r²SCAN single point with band energies, 3 runs (96 atoms, 16 k-points, bands at 12 k-points, spin-polarised): 3.7 to 4.6 min each on 16 vCPUs (AMD EPYC), summing to 12 min.", "r²SCAN single point with band energies, with its SCF unconverged (96 atoms, 16 k-points, bands at 12 k-points, spin-polarised): 18 min on 16 vCPUs (AMD EPYC).", "r²SCAN single point with band energies (96 atoms, 16 k-points, bands at 12 k-points, spin-polarised): 22 min on 16 vCPUs (AMD EPYC).", "r²SCAN single point with band energies (96 atoms, 16 k-points, bands at 12 k-points, spin-polarised): 34 min on 32 vCPUs (AMD EPYC).", "Together these used 667 vCPU-hours."]}}